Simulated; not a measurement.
{"formula": "W3Mo", "space_group": "P2/m", "property": "electric field gradients and quadrupole couplings", "method": {"name": "r²SCAN", "program": "dft", "known_error": "In our tests on 74 crystals, 83 quadrupole couplings of various elements lay typically 10% from the measured ones, and within 25% four times in five, though small ones can be far off."}, "notes": ["The gradients are for atoms at rest. Vzz is the tensor's principal value of largest size. A coupling is the size of eQVzz/h, for the isotope's tabulated quadrupole moment Q (Stone, IAEA, INDC(NDS)-0833, 2021). A site's number counts its element's sites in the structure's order.", "Spin–orbit coupling is left out, which can move the gradients at and beside W. In our tests it moved some heavy elements' by next to nothing, and Bi's in Bi₂Se₃ by over half.", "We haven't compared a gradient at W1 and W2 with measurement, so the known error doesn't cover it."], "caution": "Some of these results are doubtful; see the notes after them.", "values": {"sites": {"W1": {"Vzz_1e21_V_per_m2": 3.31, "asymmetry": 0.43}, "W2": {"Vzz_1e21_V_per_m2": 2.04, "asymmetry": 0.75}, "Mo": {"Vzz_1e21_V_per_m2": 1.15, "asymmetry": 0.34, "Vzz_axis": "towards a neighbouring Mo", "isotope": "95Mo", "quadrupole_coupling_size_MHz": 0.61, "highest_NQR_line_MHz": 0.179}}}, "structure": {"cell": {"a": 2.741, "b": 4.474, "c": 5.249, "beta": 100.05}, "sites": [["W", "1a", 0, 0, 0], ["W", "2n", 0.2518, 0.5, 0.7501], ["Mo", "1g", 0.5, 0, 0.5]], "relaxed_in": "r²SCAN", "starting_structure": "a calculated one from the Alexandria database"}, "ground_state": {"method": "r²SCAN", "program": "dft", "energy_above_hull_meV_per_atom": 5, "magnetic_order": "none"}, "notes_on_the_results": {"notes": ["By Löwdin's projections, Mo's d orbitals hold 5.28 electrons, and dxy + dx²−y² − (dxz + dyz)/2 − dz² is +0.03, with z along the axis of Vzz. These counts move charge from anions to cations, so they compare only between sites with like neighbours, and to about 0.03 electron. A positive imbalance makes Vzz more positive, but uneven p orbitals, which aren't counted, often outweigh it.", "At W1 and W2, a coarser mesh of k-points may change the gradient by up to a quarter, or by 0.04 × 10²¹ V/m² where it is small."]}, "run_times": {"this_property": ["r²SCAN single point with electric field gradients, 2 runs (4 atoms): 9 s (5,940 k-points) and 22 s (16,320 k-points) on 16 vCPUs (AMD EPYC).", "r²SCAN single point (4 atoms, 3,420 k-points): 11 s on 16 vCPUs (AMD EPYC).", "Together these used 11 vCPU-minutes."]}}